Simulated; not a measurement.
{"formula": "ZnZr4N2S", "space_group": "P-6m2", "property": "optical response and colour of a metal", "method": {"name": "r²SCAN", "program": "dft", "known_error": "In our tests on 21 metals, its reflectance near 633 nm missed the measured one by 4 percentage points in the median, but by 19 to 28 in copper, TiN and AuAl₂, and in an earlier test by 38 in VN."}, "notes": ["The spectrum is that of independent particles, without local fields or spin–orbit coupling. The free electrons' damping isn't calculated, but taken as 0.1 eV. The transitions between bands are smeared by 0.1 eV, and their lifetimes, which would smooth peaks and dips, are left out.", "A reflectance is a flat surface's at normal incidence, and the colour is that of its mirror reflection in daylight. They and ε are means over polarisations. The film is free-standing and has that mean ε, and the sunlight is AM1.5G. The sphere is far smaller than the wavelength, and a value for a range is a mean over photon energy. The dip is the lowest clear local minimum from 390 to 750 nm, and its place is only rough.", "The lowest plasmon is taken as the first energy at which ε₁ rises through zero with an ε₂ under 2, or under 5 if that zero is sharp. The strongest peak of energy loss can lie far higher. Over 8 eV ε₁ often grazes zero, so the plasmon can be many eV wide, and another zero could have counted. Its energy hasn't been tested against measurement."], "structure": {"cell": {"a": 3.332, "c": 12.949}, "sites": [["Zn", "1a", 0, 0, 0], ["Zr", "2g", 0, 0, 0.3601], ["Zr", "2h", "1/3", "2/3", 0.171], ["N", "2i", "2/3", "1/3", 0.2614], ["S", "1d", "1/3", "2/3", 0.5]], "relaxed_in": "r²SCAN", "starting_structure": "a calculated one from the Open Quantum Materials Database"}, "values": {"unscreened_plasma_energy_of_free_electrons_eV": 2.9, "least_unscreened_plasma_energy_over_polarisations_eV": 2.63, "polarisation_of_plasmon_and_onset": "across c", "lowest_plasmon_eV": 16.06, "interband_onset_eV": null, "reflectance_percent": {"450 nm": 49, "550 nm": 53, "633 nm": 58, "650 nm": 59}, "permittivity_at_633_nm": {"ε1": -4.9, "ε2": 17}, "dip_in_reflectance": {"wavelength_nm": 400, "reflectance_percent": 46}, "interband_ε2": {"0.5 eV": 61, "0.75 eV": 48, "1 eV": 50, "1.25 eV": 33, "1.5 eV": 31, "2 eV": 17, "3 eV": 11, "5 eV": 4.4}, "plasmonic_quality_−ε1/ε2_at_633_nm": 0.28, "colour_CIELAB": {"L*": 78, "a*": 0, "b*": 5, "C*": 5}, "sunlight_absorbed_by_an_opaque_piece_percent": 41, "daylight_through_a_10_nm_film_percent": 28, "width_of_hyperbolic_range_eV": 0.0, "absorption_of_a_small_sphere_in_water_um2_per_um3": {"400 to 700 nm": 18, "700 to 1350 nm": 4.6}, "mean_interband_ε2_from_800_to_2500_nm": 44}, "ground_state": {"method": "r²SCAN", "program": "dft", "energy_above_hull_meV_per_atom": 88, "magnetic_order": "none"}, "notes_on_the_results": {"notes": ["The free electrons' plasma energy is 2.90 eV (3.0 across c and 2.6 along c). The plasmon is given for light polarised across c, where the crystal conducts best. That polarisation's ε₁ first rises through zero at 0.42 eV, but with an ε₂ of 70 that is too damped to count as a plasmon. The lowest zero that is sharp, or has little loss, is the plasmon at 16.06 eV.", "Up to 8 eV, the mean ε₂ of the transitions between bands has a local peak of 7.9 at 6.7 eV. For light polarised across c, the ε₂ of the transitions between bands is already over 1 at 0.3 eV, the lowest energy that is looked at, so no onset is given. A clear window, in which it stays under 1 just above the plasmon, is looked for only where the plasmon lies under 5 eV.", "At 633 nm, depending on the polarisation, it reflects 61% across c and 51% along c, a contrast of 10 points.", "Between 0.5 and 5 eV, a small sphere of it in water absorbs with its most prominent peak at 4.15 eV, where its cross-section for each volume is 70 μm² per μm³ and ε is −0.98 + 5.0i for the polarisation that absorbs most. The sphere's plasmon needs ε₁ near −3.5 and a small ε₂.", "From 2.03 eV to 3.42 eV, ε₁ is negative for one polarisation and positive for another, and that is the widest of several such stretches. But to count as hyperbolic it has to be larger in size than ε₂ in both, and no such range is 0.05 eV wide. Within that stretch it comes nearest at 3.12 eV, where ε is −2.3 + 10i across c and 2.6 + 13i along c."]}, "run_times": {"this_property": ["r²SCAN single point with independent-particle optics (8 atoms, 676 k-points, 98 bands, k·p interpolation between the k-points): 72 s on 4 vCPUs (AMD EPYC)."]}}